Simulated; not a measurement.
{"formula": "CrBr2", "space_group": "C2/m", "property": "lattice thermal conductivity", "of": {"temperature_K": 600}, "method": {"name": "the phonons' Boltzmann equation with three-phonon, four-phonon and isotope scattering but none by spins, and wave-like tunnelling between branches, on forces from r²SCAN+U+rVV10", "program": "The DFT code, phono3py 4.13 and FourPhonon 1.3, with our own scripts for the force constants", "known_error": "In our tests near 300 K, some in PBEsol, crystals that were too anharmonic for this method or had imaginary modes came out at 0.3 to 4 times the measured value."}, "notes": ["Wavevectors q are in the reciprocal axes of the conventional cell.", "The remaining notes are on the crystal's structure and ground state.", "In our tests on five chlorides and bromides, the gap in r²SCAN with a U was up to 1.5 eV too narrow.", "r²SCAN+U+rVV10 can choose the wrong magnetic order, or give one to a crystal that really has none."], "caution": "Some of these results are doubtful; see the notes after them.", "structure": {"cell": {"a": 7.079, "b": 3.64, "c": 6.235, "beta": 94.61}, "sites": [["Cr", "2a", 0, 0, 0], ["Br", "4i", 0.3511, 0, 0.756]], "relaxed_in": "r²SCAN+U+rVV10 (U = 1 eV on Cr)", "starting_structure": "a calculated one from the Materials Project"}, "values": {"conductivity_W_per_m_K": null}, "ground_state": {"method": "r²SCAN+U+rVV10", "program": "dft", "energy_above_hull_meV_per_atom": 0, "magnetic_order": "antiferromagnetic"}, "notes_on_the_results": {"notes": ["The conductivity isn't settled, since at 600 K the calculated widths of its phonons are on average 12.1% of their frequencies, and we trust this perturbation theory only up to 8%. Without four-phonon scattering, whose calculated rates are unsure once they are so high, the mean width would be 2.5%. The fitted force constants give no imaginary phonon.", "The solution itself came to 1.57 W/(m K), as a mean over directions. That and the figures below may be far off, and count as no values. In our tests, crystals that were too anharmonic mostly came out at 0.4 to 0.9 times their measured conductivities, but CuI at 4 times. The force constants were fitted to the forces in 76 randomly displaced supercells, with Born charges found by perturbation theory with PBEsol+U, on the crystal as relaxed in that, with a U of 2.8 eV on Cr.", "By direction, the solution came to 0.80 W/(m K) along a, 3.57 along b and 0.34 along c. Across weak bonds the value is the least sure: in three layered crystals, other random supercells moved it by 11 to 24%, and the ratio of the best direction to the worst by up to 37%.", "The forces are those of the antiferromagnetic state that was calculated, at 0 K. Its spins or orbitals then have less symmetry than the crystal, so the fit averages the force constants over their domains, and misses the harmonic forces by 3.1%. Heat that the spins carry is left out, and so is their scattering of phonons. That scattering would lower the lattice's part, above all where the spins are disordered. In our test at 300 K, MnF₂, MnO and MnTe, and NiO and Fe₂O₃ with a U, came out at 0.7 to 1.4 times their measured conductivities, but Cr₂O₃ at 3.4 times.", "The heat capacity is 1.53 MJ/(m³ K). In displacements as large as classical thermal motion's, the cubic forces are 30% of the harmonic ones. The strongest bonds set that figure, which says little of a loosely held atom. Over all the modes, most of which carry little heat, the phonons' widths are on average 12.1% of their frequencies, and would be 2.5% without four-phonon scattering. Four-phonon collisions make 34% of the scattering of those that carry the heat.", "Half of the heat is carried by phonons below 47 cm⁻¹, and nine tenths below 103, in a spectrum that reaches 287 and whose widest gap runs from 168 to 235. Half is carried by free paths of over 8.9 nm, in modes that hold 3.2% of the heat capacity. Half is carried by phonons that are faster than 2.0 km/s, and half by those that live longer than 4.0 ps. These medians follow whichever modes still carry the heat, so more scattering can raise them. Those figures are of the mean over directions. In the worst one, half of the heat is carried by modes that hold 0.47% of the heat capacity, and the carriers' velocities have a median component that way of 0.93 km/s, and their lifetimes a median of 7.4 ps. In the best, those are 2.4%, 2.3 km/s and 3.8 ps.", "By frequency, in steps of 20 cm⁻¹ from zero, the shares of the heat are 12, 28, 31, 16, 4, 5 and 2%, with 4% above 140. By branch, counted from the lowest at each wavevector, the first 6 carry 22, 30, 33, 3, 6 and 2%, and the other 3 together 3%.", "These are the 8 modes with the largest shares of the heat on this mesh of 6,006 wavevectors, each with its number of equivalent wavevectors, its frequency, speed and lifetime, and their joint share: branch 3 at q = (0, 1/21, 0), ×2, 19 cm⁻¹, 4.4 km/s, 48 ps, 2.1%; branch 3 at q = (0, 1/21, 1/13), ×4, 20 cm⁻¹, 4.1 km/s, 27 ps, 1.8%; branch 3 at q = (1/11, 1/21, 0), ×4, 22 cm⁻¹, 4.0 km/s, 21 ps, 1.3%; branch 3 at q = (1/11, 1/21, −1/13), ×4, 22 cm⁻¹, 3.9 km/s, 23 ps, 1.2%; branch 2 at q = (1/11, 0, 0), ×2, 8 cm⁻¹, 1.9 km/s, 90 ps, 0.7%; branch 3 at q = (1/11, 1/21, 1/13), ×4, 24 cm⁻¹, 3.7 km/s, 15 ps, 0.7%; branch 3 at q = (0, 2/21, 1/13), ×4, 38 cm⁻¹, 4.1 km/s, 13 ps, 0.7%; branch 3 at q = (1/11, 2/21, 0), ×4, 39 cm⁻¹, 4.0 km/s, 11 ps, 0.6%. The modes nearest Γ also stand for the longer waves that the mesh misses, so their shares, and those of the lowest frequencies, depend on the mesh. The four-phonon rates are sampled at random, so the lifetime and share of a mode that is scattered mostly that way can be far off.", "It would be 108% higher without four-phonon scattering, the same with one isotope of each element, and 5% lower by relaxation times, which treat every collision as resisting the flow. The rise without four-phonon scattering is more than those collisions' share suggests, partly since it rests on modes with little other scattering, which are sampled coarsely. Tunnelling between modes gives 5% of it, or 0.08 W/(m K), which is left out of the shares of the heat above. Our own correction for the longest sound waves, which phono3py's mesh samples poorly, gives 5% of the conductivity. In grains of 100 nm, whose walls scatter every phonon, it is 1.35 W/(m K), or 86% as much. That includes 0.08 W/(m K) of tunnelling, which was calculated again with the walls' scattering added to the modes' widths. Of the heat in those grains, tunnelling aside, half is carried below 50 cm⁻¹ and nine tenths below 107, and the lowest three branches carry 83%. With tunnelling, the conductivity within such a grain is 0.69 W/(m K) along a, 3.07 along b and 0.29 along c. Tunnelling isn't calculated again for the mean values without four-phonon scattering and with one isotope of each element, but is held at 0.08 W/(m K).", "By the fitted force constants, the lowest optical mode at Γ is 73 cm⁻¹, moving the atoms mostly along a, with 100% of its kinetic energy on Br; and the lowest mode of the waves that double the cell, at q = (0, 0, 1/2), is 21 cm⁻¹, moving the atoms mostly along b, with 75% of its kinetic energy on Br and 25% on Cr. Under 40 cm⁻¹ the fit can be off by tens of cm⁻¹, and can hide a weak instability. A mode can be low because its atoms are heavy, so these shares needn't show which atom is held most loosely.", "At 600 K its phonons are strongly damped. Heat then also shifts their frequencies, which is left out, and can change the value by a third or more.", "A separate calculation of its harmonic spectrum, by frozen waves, found no imaginary mode at its own wavevectors.", "The remaining notes are on the crystal's structure and ground state.", "The lowest calculated mixture of competing phases rests on the fitted energy of Cr, with which that metal's compounds are usually off by 0.1 eV for each of its atoms, and seldom by over 0.3. Alloys and other metal-rich compounds of Cr are left out in r²SCAN+U+rVV10, and one of them might lower the mixture.", "In its magnetic order, a distortion strains the crystal by up to 0.2% and shifts atoms by up to 0.02 Å, which is averaged out in the structure that is given."]}, "run_times": {"this_property": ["Drawing of randomly displaced supercells: 1 s on 4 vCPUs (Intel Xeon).", "r²SCAN+U+rVV10 single point, 80 runs (spin-polarised): from 11 s (36 atoms, 2×2×2 k-mesh) to 73 s (60 atoms, 12 k-points) on 16 vCPUs, summing to 43 min.", "PBEsol+U single point, 4 runs (12 atoms, spin-polarised): from 7 s (18 k-points, light settings) to 13 s (40 k-points) on 4 vCPUs (AMD EPYC), summing to 37 s.", "PBEsol+U search for the lowest filling of the orbitals, 2 runs (12 atoms, 8 k-points, spin-polarised, light settings): 5 to 6 s each on 4 vCPUs (AMD EPYC).", "PBEsol+U relaxation, 2 runs (12 atoms, spin-polarised): 14 s (40 k-points, 8 steps) and 14 s (120 k-points, 2 steps) on 16 vCPUs (AMD EPYC).", "PBEsol+U single point with band energies, 4 runs (12 atoms, 120 k-points, spin-polarised): from 11 s (bands at 15 k-points) to 29 s (bands at 141 k-points) on 16 vCPUs (AMD EPYC), summing to 68 s.", "PBEsol+U DFPT permittivity and Born charges with their ground state (12 atoms, 48 k-points, further k-points of its own for the field's response, spin-polarised): 41 s on 16 vCPUs (AMD EPYC).", "phono3py and FourPhonon, phonon Boltzmann transport with three-phonon scattering and randomly sampled four-phonon processes, after a fit of force constants to given forces (3 atoms, 6,006 three-phonon q-points): 9.4 min on 16 vCPUs (AMD EPYC).", "Together these used 15 vCPU-hours."]}}